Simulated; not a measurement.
{"formula": "CuGeF5", "space_group": "Immm", "property": "effective masses", "method": {"name": "r²SCAN without spin–orbit coupling or phonons, as the bare bands' conductivity masses, averaged over each edge's carriers at 300 K", "program": "The DFT code and BoltzTraP2 26.3.1", "known_error": "Our tests don't cover masses that fail their checks, or that are from a gap under 0.1 eV."}, "notes": ["Carrier masses, by BoltzTraP2 on the DFT code's bands in r²SCAN without spin–orbit coupling, whose gap is 0.06 eV. They are averaged over the carriers in all of a band edge's valleys at 300 K, with one relaxation time. Below, k is in the reciprocal axes of the conventional cell. The figures in these notes are only a guide, and aren't given as values.", "The remaining notes are on the crystal's structure and ground state.", "r²SCAN puts Cu's and Ag's filled d levels too high, so such a compound's gap is typically 1 to 2 eV too narrow, and can close."], "caution": "Some of these results are doubtful; see the notes after them.", "structure": {"cell": {"a": 3.782, "b": 6.411, "c": 7.556}, "sites": [["Cu", "2a", 0, 0, 0], ["Ge", "2c", 0.5, 0.5, 0], ["F", "2d", 0.5, 0, 0.5], ["F", "4h", 0, 0.2775, 0.5], ["F", "4i", 0, 0, 0.264]], "relaxed_in": "r²SCAN", "starting_structure": "a calculated one from the Alexandria database"}, "values": {"electron_mass_mₑ": null, "hole_mass_mₑ": null}, "ground_state": {"method": "r²SCAN", "program": "dft", "energy_above_hull_meV_per_atom": 90, "magnetic_order": "none"}, "notes_on_the_results": {"notes": ["Electrons, whose edge lies at Γ: 0.54 mₑ along c, 1.00 along a and 1.14 along b, with a harmonic mean of 0.81. Their density-of-states mass, with all bands and valleys, is 1.33 mₑ. At the edge's own wavevector, the next band lies 4.78 eV higher. Among the states within 0.1 eV of the edge, that vertical distance falls to about 4.55 eV.", "Holes, whose edge lies at the zone-boundary point k = (0.5, 0.5, 0.5): 8.48 mₑ along a, 15.8 along c and 23.6 along b, with a harmonic mean of 13.4. Their density-of-states mass, with all bands and valleys, is 31.8 mₑ. At the edge's own wavevector, the next band lies 0.51 eV lower. Among the states within 0.1 eV of the edge, that vertical distance falls to about 0.21 eV.", "With a gap under 0.1 eV the masses are unsure, since a slight error in the levels could close it, or change a light mass greatly."]}, "run_times": {"this_property": ["r²SCAN single point with band energies, 2 runs (7 atoms, 540 k-points): 12 s (bands at 106 k-points) and 16 s (bands at 258 k-points) on 4 vCPUs (AMD EPYC).", "r²SCAN single point with band energies, 3 runs (7 atoms, 540 k-points): from 9 s (bands at 295 k-points) to 10 s (bands at 320 k-points) on 16 vCPUs (AMD EPYC), summing to 28 s.", "BoltzTraP2, band interpolation and Boltzmann transport (7 atoms, 3 bands, 619 irreducible k-points): 9 s on 4 vCPUs (AMD EPYC).", "Together these used 9.9 vCPU-minutes."]}}